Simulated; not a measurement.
{"formula": "Ca4Ti3O10", "space_group": "I4/mmm", "property": "refractive index and optical absorption", "method": {"name": "r²SCAN by independent particles, moved to HSE06's gap, without excitons, local fields, phonons or spin–orbit coupling", "program": "dft", "known_error": "In our tests on 54 crystals with direct gaps over 1.2 eV, it missed the refractive index measured below the gap by 3% on average, while Abbe numbers were about a quarter too high, and absorption near the edge was often only half the measured."}, "notes": ["The onsets share the error of HSE06's gap. In our tests on 25 oxides of early transition metals to which it gave 2 to 4 eV, HSE06 missed the measured gap, mostly an edge of absorption, by 0.4 eV on average, and was usually too wide.", "The remaining notes are on the crystal's structure and ground state.", "The gap in r²SCAN is typically 20 to 30% too narrow, by our tests."], "caution": "The crystal's structure or ground state is in some doubt; see the notes after the results.", "structure": {"cell": {"a": 3.847, "c": 27.157}, "sites": [["Ca", "4e", 0, 0, 0.2968], ["Ca", "4e", 0, 0, 0.4309], ["Ti", "2a", 0, 0, 0], ["Ti", "4e", 0, 0, 0.1435], ["O", "4c", 0, 0.5, 0], ["O", "4e", 0, 0, 0.0709], ["O", "4e", 0, 0, 0.2141], ["O", "8g", 0, 0.5, 0.1418]], "relaxed_in": "r²SCAN", "starting_structure": "a calculated one from the Open Quantum Materials Database"}, "values": {"refractive_index_at_long_wavelengths": 2.14, "electronic_permittivity": 4.59, "refractive_index_at_589_nm": 2.21, "refractive_index_at_589_nm_by_polarisation": {"across c": 2.2, "along c": 2.23}, "birefringence_at_long_wavelengths": 0.029, "birefringence_at_589_nm": 0.032, "abbe_number": 22, "onset_of_direct_absorption_at_1_per_μm_eV": 4.18, "onset_above_band_gap_eV": 0.79, "onset_of_direct_absorption_at_10_per_μm_eV": 4.45, "direct_absorption_at_589_nm_per_μm": 0, "efficiency_of_an_ideal_solar_cell_0.5_μm_thick_by_direct_absorption_percent": 0.0}, "ground_state": {"method": "r²SCAN", "program": "dft", "energy_above_hull_meV_per_atom": 51, "magnetic_order": "none"}, "notes_on_the_results": {"notes": ["Every transition is moved up by 1.14 eV, which makes the least direct gap 3.87 eV, as in HSE06. The band gap in HSE06 is 3.39 eV, and without phonons nothing is absorbed between the two.", "The transition across r²SCAN's least direct gap, at Γ, is weak: its Kane energy 2|p|²/m is 0.15 eV, as a mean over polarisations (0.22 across c and 0.00 along c). Several states lie at each end, and the Kane energy is summed over those at one end. The first transition at that point whose mean Kane energy is 1 eV or more lies 0.37 eV higher.", "Direct absorption that is under 1 per μm, but can still matter in a thick piece, begins at the least direct gap of 3.87 eV.", "Some polarisation reaches 1 per μm at 4.08 eV, and at 4.30 eV all of them do, a spread of 0.22 eV. By axis, it is first reached at 4.08 eV across c and 4.30 eV along c.", "Up to 11 eV, the mean ε₂, smoothed, has peaks of 7.3 at 5.9 eV, 4.7 at 7.2 eV and 5.8 at 9.4 eV.", "The remaining notes are on the crystal's structure and ground state.", "Another structure of this formula, one from the Materials Project in space group Pbca, lies 44 meV per atom below the crystal."]}, "run_times": {"this_property": ["HSE06 single point with band energies (17 atoms, 49 k-points, bands at 4 k-points): 35 s on 16 vCPUs (AMD EPYC).", "r²SCAN single point with independent-particle optics, 2 runs (17 atoms, 81 k-points): 16 s (1 k-point for the optics, 61 empty bands) and 3.0 min (82 empty bands) on 4 vCPUs (AMD EPYC).", "Together these used 22 vCPU-minutes."]}}